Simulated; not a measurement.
{"material": "amorphous HfSiO₄", "defect": "Ni in place of Si", "method": "These results are calculated by density functional theory, in the hybrid HSE06 unless a key names another functional. The film is modelled by 6 periodic cells, with no surface, which were chosen from 8 for a low energy, a wide gap and few dangling bonds. First the learned potential PET-MAD-S 1.6 quenched them from the melt at about 70 K/ps, with springs to keep hot anions from pairing. r²SCAN then aged each by keeping whichever of over 100 local disturbances lowered it, and r²SCAN+rVV10 relaxed it to zero stress. Plain r²SCAN then relaxed its atoms once more. Each site is a random Si atom of a cell. The film only relaxes about the defect, and isn't melted or annealed with it, so an impurity that was there during growth may be bonded otherwise. Our plane-wave PAW DFT code relaxed each charge at fixed volume and spin, first in r²SCAN (500 eV) from distorted starts and from the neighbouring charges' structures, and then in HSE06 (450 eV) from the best of those, and at some sites also from the bond that two holes make in the cell with nothing added, at Γ. Spin–orbit coupling and zero-point motion are left out. Charged cells have Kumagai and Oba's correction, and vertical levels that of Gake et al., both in our own code, with the film's dielectric constants from perturbation theory in r²SCAN, at Γ in one to three of its cells. A carrier that is trapped away from the defect gets a point charge of its own, even in a neutral cell. Where such a neutral has one pair and no spin, the defect's point charge is shifted by the dipole of the ions' moves. With a distant carrier the correction is rough, and can be off by more than the error stated below.", "known_error": "In our tests, mostly on vacancies, H and main-group guests in oxides and nitrides, a site's thermodynamic level in HSE06 moved by 0.05 eV in VASP at the same structures (root mean square), by 0.2 in a cell four times as large, and by 0.2 with 60% more starts, which moved a mean of six sites by 0.1. Most hardly moved, and a few by 1 eV or more. Those starts moved HSE06's vertical levels by 0.4 eV, and formation energies in both HSE06 and r²SCAN by 0.2, apart from two sites in Si₃N₄. Where we compared them, HSE06's gaps of such cells lay from about 1.5 eV under measured ones (SiO₂ and AlN) to about 1 over (Nb₂O₅), so whether a level near an edge is in a real film's gap isn't settled.", "check_against_measurements": "In HSE06, eleven vertical levels in amorphous oxides were 0.9 eV from measured absorption, photoemission and detrapping energies (root mean square), which misses our bar of 0.6, though an absorption also has the attraction that these leave out. The error in a change was 1.2 eV, against 2.1 for predicting none. HSE06's thermodynamic levels in two silicate glasses failed against redox potentials in melts: under 80% of pairs were in order, and changes were worse than predicting none. A melt compensates each charge and these cells don't, and the errors follow the defect's charge, by about 1 eV for each unit.", "definitions": "A level is the Fermi level at which two relaxed charges are equal in energy, whatever barrier lies between them. A vertical level keeps the atoms of its first charge, and has no attraction between electron and hole. Each method's edges are its own highest filled and lowest empty levels of the same cell with nothing added. They can be tail states, and they and the film's own traps can lie on the miscoordinated atoms that a fast quench leaves. U is the level at which a charge gains an electron less that at which it loses one. It is given only at sites where every carrier is on or beside the defect, and the spin on the Ni changes in both steps with no bond between anions made or broken, so its mean needn't be the difference of the mean levels. A carrier counts as spread if under about half of it lies in a sphere of 15 atoms' volume. So small a cell can't hold a shallow, hydrogen-like state. A state with no unpaired electron is spin-restricted. Some vertical levels' final states were also tried with two unpaired electrons, of parallel or opposed spins, and the lowest that is on or beside the defect counts. Each method has its own state of each charge, which is the lowest that it found before any correction, except that one with a spread carrier has to be 0.7 eV lower to count, and one with a carrier trapped elsewhere 0.5 eV. Charges that weren't tried can be lower, as the film itself can trap further carriers. A bond is any contact within 0.45 Å of the covalent radii's sum that no third atom bridges at over 80°. But two cations, or two anions, that have two N or O neighbours in common count as bonded only if they share a filled orbital near the gap. Formation energies have the Fermi level at the method's own valence edge, and exchange atoms with fcc Ni and Si. They leave out what the glass itself gained, where undoing the defect shows a gain. If the Ni held all the change, its formal valence would be the charge plus 4.", "charges_tried": ["+1", "0", "−1", "−2", "−3"], "sites": 6, "levels": [{"charges": "+1/0", "above_valence_edge_in_hse06_ev": null, "below_conduction_edge_in_hse06_ev": null, "above_valence_edge_by_site_in_hse06_ev": [null, null, 1.44, 2.22, 0.46, 1.98], "above_valence_edge_where_all_carriers_are_on_or_beside_the_defect_in_hse06_ev": null, "above_valence_edge_in_r2scan_ev": null, "notes_on_hse06": ["At 3 of the 6 sites the spin changes on the atoms beside the Ni, and hardly on the Ni itself.", "At 2 of the 6 sites there is no value, as at charge +1 two holes may do better in the bond that they make in the cell with nothing added, which the search didn't settle.", "At 1 of the 6 sites a carrier lies mainly on the film's atoms beyond the defect's first neighbours at charge +1, in a trap that the film has anyway or that the defect made."]}, {"charges": "0/−1", "above_valence_edge_in_hse06_ev": {"mean": 1.27, "standard_deviation": 0.3, "sites": 6}, "below_conduction_edge_in_hse06_ev": {"mean": 4.66, "standard_deviation": 0.3, "sites": 6}, "above_valence_edge_by_site_in_hse06_ev": [1.42, 0.96, 1.36, 1.44, 1.61, 0.85], "above_valence_edge_in_r2scan_ev": {"mean": 0.8, "standard_deviation": 0.3, "sites": 6}, "notes_on_hse06": ["At 3 of the 6 sites the spin changes on the atoms beside the Ni, and hardly on the Ni itself."]}, {"charges": "−1/−2", "above_valence_edge_in_hse06_ev": {"mean": 2.77, "standard_deviation": 0.5, "sites": 6}, "below_conduction_edge_in_hse06_ev": {"mean": 3.17, "standard_deviation": 0.54, "sites": 6}, "above_valence_edge_by_site_in_hse06_ev": [2.87, 3.0, 1.9, 2.62, 3.41, 2.83], "above_valence_edge_in_r2scan_ev": {"mean": 2.31, "standard_deviation": 0.48, "sites": 6}, "notes_on_hse06": ["At 1 of the 6 sites the spin changes on the atoms beside the Ni, and hardly on the Ni itself."]}, {"charges": "−2/−3", "above_valence_edge_in_hse06_ev": {"mean": 5.39, "standard_deviation": 0.56, "sites": 6}, "below_conduction_edge_in_hse06_ev": {"mean": 0.55, "standard_deviation": 0.6, "sites": 6}, "above_valence_edge_by_site_in_hse06_ev": [5.96, 5.2, 5.42, 4.48, 5.26, 6.0], "above_valence_edge_where_all_carriers_are_on_or_beside_the_defect_in_hse06_ev": {"mean": 5.41, "standard_deviation": 0.62, "sites": 5}, "above_valence_edge_in_r2scan_ev": {"mean": 4.42, "standard_deviation": 0.5, "sites": 6}, "notes_on_hse06": ["At 2 of the 6 sites it lies above the conduction edge, so charge −3 is at best metastable.", "At 1 of the 6 sites a carrier lies mainly on the film's atoms beyond the defect's first neighbours at charge −3, in a trap that the film has anyway or that the defect made."]}, {"charges": "+1/−1", "above_valence_edge_in_hse06_ev": null, "below_conduction_edge_in_hse06_ev": null, "above_valence_edge_by_site_in_hse06_ev": [null, null, 1.4, 1.83, 1.03, 1.42], "above_valence_edge_where_all_carriers_are_on_or_beside_the_defect_in_hse06_ev": null, "above_valence_edge_in_r2scan_ev": null, "notes_on_hse06": ["At 2 of the 6 sites there is no value, as at charge +1 two holes may do better in the bond that they make in the cell with nothing added, which the search didn't settle.", "At 1 of the 6 sites a carrier lies mainly on the film's atoms beyond the defect's first neighbours at charge +1, in a trap that the film has anyway or that the defect made."]}], "vertical_levels": [{"from_charge": "+1", "to_charge": "0", "above_valence_edge_in_hse06_ev": null, "below_conduction_edge_in_hse06_ev": null, "above_valence_edge_by_site_in_hse06_ev": [null, null, 3.53, 3.11, 1.37, null], "notes_on_hse06": ["At 3 of the 6 sites there is no value, as a carrier lay away from the defect, the orbital nearest the gap wasn't the defect's, the changed state wasn't found on it, a calculation failed, or a relaxed state is in doubt. Any mean leaves such sites out."]}, {"from_charge": "0", "to_charge": "+1", "above_valence_edge_in_hse06_ev": {"mean": -0.26, "standard_deviation": 0.01, "sites": 2}, "below_conduction_edge_in_hse06_ev": {"mean": 6.22, "standard_deviation": 0.1, "sites": 2}, "above_valence_edge_by_site_in_hse06_ev": [-0.27, null, -0.25, null, null, null], "notes_on_hse06": ["At 2 of the 6 sites it lies within the valence band.", "At 4 of the 6 sites there is no value, as a carrier lay away from the defect, the orbital nearest the gap wasn't the defect's, the changed state wasn't found on it, a calculation failed, or a relaxed state is in doubt. Any mean leaves such sites out."]}, {"from_charge": "0", "to_charge": "−1", "above_valence_edge_in_hse06_ev": {"mean": 3.03, "standard_deviation": 1.13, "sites": 6}, "below_conduction_edge_in_hse06_ev": {"mean": 2.91, "standard_deviation": 1.08, "sites": 6}, "above_valence_edge_by_site_in_hse06_ev": [2.47, 2.16, 5.13, 3.15, 3.15, 2.12]}, {"from_charge": "−1", "to_charge": "0", "above_valence_edge_in_hse06_ev": {"mean": 0.32, "standard_deviation": 0.23, "sites": 3}, "below_conduction_edge_in_hse06_ev": {"mean": 5.62, "standard_deviation": 0.29, "sites": 3}, "above_valence_edge_by_site_in_hse06_ev": [0.42, 0.05, null, null, 0.49, null], "notes_on_hse06": ["At 3 of the 6 sites there is no value, as a carrier lay away from the defect, the orbital nearest the gap wasn't the defect's, the changed state wasn't found on it, or a calculation failed. Any mean leaves such sites out."]}, {"from_charge": "−1", "to_charge": "−2", "above_valence_edge_in_hse06_ev": {"mean": 4.27, "standard_deviation": 0.59, "sites": 6}, "below_conduction_edge_in_hse06_ev": {"mean": 1.67, "standard_deviation": 0.63, "sites": 6}, "above_valence_edge_by_site_in_hse06_ev": [4.51, 4.22, 3.39, 4.19, 5.21, 4.08]}, {"from_charge": "−2", "to_charge": "−1", "above_valence_edge_in_hse06_ev": {"mean": 1.39, "standard_deviation": 0.44, "sites": 6}, "below_conduction_edge_in_hse06_ev": {"mean": 4.55, "standard_deviation": 0.48, "sites": 6}, "above_valence_edge_by_site_in_hse06_ev": [1.38, 1.69, 0.64, 1.17, 1.86, 1.61]}, {"from_charge": "−2", "to_charge": "−3", "above_valence_edge_in_hse06_ev": {"mean": 6.89, "standard_deviation": 0.32, "sites": 3}, "below_conduction_edge_in_hse06_ev": {"mean": -0.94, "standard_deviation": 0.4, "sites": 3}, "above_valence_edge_by_site_in_hse06_ev": [7.16, null, 6.54, 6.97, null, null], "notes_on_hse06": ["At 3 of the 6 sites it lies within the conduction band.", "At 3 of the 6 sites there is no value, as a carrier lay away from the defect, the orbital nearest the gap wasn't the defect's, the changed state wasn't found on it, or a calculation failed. Any mean leaves such sites out."]}, {"from_charge": "−3", "to_charge": "−2", "above_valence_edge_in_hse06_ev": {"mean": 3.74, "standard_deviation": 0.71, "sites": 5}, "below_conduction_edge_in_hse06_ev": {"mean": 2.2, "standard_deviation": 0.74, "sites": 5}, "above_valence_edge_by_site_in_hse06_ev": [4.62, 3.64, 3.67, 2.69, null, 4.08], "notes_on_hse06": ["At 1 of the 6 sites there is no value, as a carrier lay away from the defect, the orbital nearest the gap wasn't the defect's, the changed state wasn't found on it, or a calculation failed. Any mean leaves such sites out."]}], "u_by_charge_in_hse06_ev": {"−1": {"mean": 1.44, "sites": 1}, "−2": {"mean": 3.0, "standard_deviation": 0.56, "sites": 4}}, "states_in_hse06": [{"charge": "+1", "sites_by_where_its_carriers_lie": null, "sites_where_it_is_the_lowest_of_the_charges_tried_somewhere_in_the_gap": 4, "sites_where_the_lowest_charge_is_unknown_as_one_has_no_energy": 2, "sites_by_unpaired_electrons": null, "sites_by_element_with_most_spin": null, "sites_with_a_new_bond_between_anions": null, "spin_on_the_added_Ni_where_the_state_has_unpaired_electrons": null, "bonds_of_the_added_Ni": null, "formation_energy_in_r2scan_ev": null}, {"charge": "0", "sites_by_where_its_carriers_lie": {"on or beside the defect": 6}, "sites_where_it_is_the_lowest_of_the_charges_tried_somewhere_in_the_gap": 1, "sites_where_the_lowest_charge_is_unknown_as_one_has_no_energy": 2, "sites_by_unpaired_electrons": {"4": 4, "2": 2}, "sites_by_element_with_most_spin": {"Ni": 6}, "sites_with_a_new_bond_between_anions": {"O–O": 1}, "spin_on_the_added_Ni_where_the_state_has_unpaired_electrons": {"mean": 1.94, "standard_deviation": 0.34, "sites": 6}, "bonds_of_the_added_Ni": {"O": {"mean_number": 4.2, "mean_length_angstrom": 1.84}}, "formation_energy_in_r2scan_ev": {"mean": 8.18, "standard_deviation": 0.6, "sites": 6}}, {"charge": "−1", "sites_by_where_its_carriers_lie": {"on or beside the defect": 6}, "sites_where_it_is_the_lowest_of_the_charges_tried_somewhere_in_the_gap": 4, "sites_where_the_lowest_charge_is_unknown_as_one_has_no_energy": 2, "sites_by_unpaired_electrons": {"3": 5, "1": 1}, "sites_by_element_with_most_spin": {"Ni": 6}, "spin_on_the_added_Ni_where_the_state_has_unpaired_electrons": {"mean": 1.88, "standard_deviation": 0.5, "sites": 6}, "bonds_of_the_added_Ni": {"O": {"mean_number": 4.3, "mean_length_angstrom": 1.87}}, "formation_energy_in_r2scan_ev": {"mean": 8.98, "standard_deviation": 0.63, "sites": 6}}, {"charge": "−2", "sites_by_where_its_carriers_lie": {"on or beside the defect": 6}, "sites_where_it_is_the_lowest_of_the_charges_tried_somewhere_in_the_gap": 4, "sites_where_the_lowest_charge_is_unknown_as_one_has_no_energy": 2, "sites_by_unpaired_electrons": {"2": 6}, "sites_by_element_with_most_spin": {"Ni": 6}, "spin_on_the_added_Ni_where_the_state_has_unpaired_electrons": {"mean": 1.75, "standard_deviation": 0.03, "sites": 6}, "bonds_of_the_added_Ni": {"O": {"mean_number": 4.3, "mean_length_angstrom": 1.97}}, "formation_energy_in_r2scan_ev": {"mean": 11.29, "standard_deviation": 0.97, "sites": 6}}, {"charge": "−3", "sites_by_where_its_carriers_lie": {"on or beside the defect": 5, "some trapped elsewhere in the film": 1}, "sites_where_it_is_the_lowest_of_the_charges_tried_somewhere_in_the_gap": 3, "sites_where_the_lowest_charge_is_unknown_as_one_has_no_energy": 2, "sites_by_unpaired_electrons": {"1": 5, "3": 1}, "sites_by_element_with_most_spin": {"Ni": 6}, "the_guests_spin_and_bonds_are_of": "the 5 of these sites with no carrier elsewhere", "spin_on_the_added_Ni_where_the_state_has_unpaired_electrons": {"mean": 0.98, "standard_deviation": 0.05, "sites": 5}, "bonds_of_the_added_Ni": {"O": {"mean_number": 3.4, "mean_length_angstrom": 2.0}}, "formation_energy_in_r2scan_ev": {"mean": 15.71, "standard_deviation": 1.01, "sites": 6}}], "film": {"cells": 6, "atoms_in_a_cell": {"Hf": 18, "O": 72, "Si": 18}, "atoms_of_all_its_cells_by_number_of_bonds_in_r2scan": {"Hf": {"5": 20, "6": 59, "7": 25, "8": 4}, "O": {"2": 219, "3": 196, "4": 17}, "Si": {"4": 107, "5": 1}}, "density_in_r2scan_rvv10_g_per_cm3": 5.42, "static_dielectric_constant_in_r2scan": 9.19, "electronic_dielectric_constant_in_r2scan": 3.09, "gap_in_hse06_ev": 5.94, "gap_in_r2scan_ev": 4.77, "cells_found_to_trap_one_hole_stably_with_nothing_added_in_hse06": "6 of 6", "level_of_that_hole_above_valence_edge_in_hse06_ev": {"mean": 0.82, "standard_deviation": 0.19, "sites": 6}, "cells_found_to_trap_one_electron_stably_with_nothing_added_in_hse06": "6 of 6", "level_of_that_electron_above_valence_edge_in_hse06_ev": {"mean": 5.36, "standard_deviation": 0.13, "sites": 6}}, "run_times": ["a batch of r²SCAN relaxations in our DFT code, 167 runs (108 atoms): 13 to 1,351 s each on 16 vCPUs (AMD EPYC, Intel Xeon).", "a batch of HSE06 relaxations in our DFT code, 51 runs (108 atoms): 48 to 8,154 s each on 16 vCPUs (AMD EPYC, Intel Xeon).", "a batch of HSE06 single points in our DFT code, 6 runs (108 atoms): 660 to 3,854 s each on 16 vCPUs (AMD EPYC).", "a further HSE06 single point in our DFT code, 4 runs (108 atoms): 360 to 456 s each on 8 vCPUs (Intel Xeon).", "a further r²SCAN relaxation in our DFT code, 2 runs (108 atoms): 284 to 311 s each on 5 vCPUs (Intel Xeon).", "a further r²SCAN relaxation in our DFT code (108 atoms): 376 s on 6 vCPUs (Intel Xeon).", "a further HSE06 relaxation in our DFT code, 2 runs (108 atoms): 135 to 347 s each on 16 vCPUs (Intel Xeon).", "a further r²SCAN relaxation in our DFT code, 3 runs (108 atoms): 35 to 50 s each on 16 vCPUs (Intel Xeon).", "a further HSE06 relaxation in our DFT code, 2 runs (108 atoms): 765 to 908 s each on 8 vCPUs (Intel Xeon)."]}